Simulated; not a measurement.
{"formula": "Ru5GaAl6", "space_group": "Immm", "property": "relaxed structure and formation energy", "method": {"name": "r²SCAN", "program": "dft", "known_error": "On alloys and other crystals with few anions or none in our tests, it missed measured formation enthalpies by 0.05 eV per atom and volumes by 1.5% on average. Its competing phases and elements may have used one too. Put on one zero, their energies agreed within 0.13 meV per atom in nine of ten, but about one magnetic run in fifty ended in another state."}, "notes": ["A learned potential took the relaxation's first steps, and DFT finished it. No distortion of lower symmetry was looked for, except any that an order of spins or orbitals brings, so the crystal may be unstable against one.", "The hull is built from a list of measured and predicted phases of these elements, in the same method. Most of those were relaxed by a learned potential and then loosely by DFT, which in a few left the potential's cell as it was.", "In our tests the cohesive energies of 22 transition metals missed by 0.4 eV per atom on average, and a compound carries its elements' errors in proportion.", "The states at the Fermi level are averaged over about 0.1 eV.", "A label such as Ru1 counts that element's sites, in the structure's order.", "The formation energy is relative to hcp Ru, α-Ga and fcc Al.", "Our list of phases has no other structure of this formula, so none was compared."], "structure": {"cell": {"a": 4.217, "b": 6.19, "c": 12.399}, "sites": [["Ru", "2a", 0, 0, 0], ["Ru", "4i", 0, 0, 0.3536], ["Ru", "4j", 0.5, 0, 0.1716], ["Ga", "2d", 0.5, 0, 0.5], ["Al", "4h", 0, 0.2844, 0.5], ["Al", "8l", 0, 0.2323, 0.1748]], "relaxed_in": "r²SCAN", "before_relaxation": {"source": "a calculated one from the Alexandria database", "space_group": "Immm", "cell": {"a": 4.253, "b": 6.24, "c": 12.498}, "sites": [["Ru", "2a", 0, 0, 0], ["Ru", "4i", 0, 0, 0.3542], ["Ru", "4j", 0.5, 0, 0.1717], ["Ga", "2d", 0.5, 0, 0.5], ["Al", "4h", 0, 0.2848, 0.5], ["Al", "8l", 0, 0.2322, 0.1751]]}}, "values": {"formation_energy_eV_per_atom": -0.704, "energy_above_hull_meV_per_atom": 8, "cohesive_energy_eV_per_atom": 5.36, "band_gap_eV": 0.0, "states_at_fermi_level_per_eV_per_atom": 0.15, "unenhanced_sommerfeld_coefficient_mJ_per_K2_per_mol_of_atoms": 0.35, "density_g_per_cm3": 7.56, "volume_Å3_per_atom": 13.48, "magnetic_order": "none", "dimensions_of_bonding": 3, "is_polar": false, "nearest_neighbours_Å": {"Ru–Al": 2.5, "Ga–Al": 2.73}, "neighbours": {"Ru1": "8 Al (4 at 2.50 and 4 at 2.60 Å), 4 Ru at 3.00 Å and 2 Ga at 3.09 Å", "Ru2": "8 Al (2 at 2.53, 2 at 2.64 and 4 at 2.70 Å), 2 Ga at 2.78 Å and 4 Ru (2 at 3.09 and 2 at 3.11 Å)", "Ru3": "8 Al (2 at 2.51, 2 at 2.52 and 4 at 2.55 Å) and 6 Ru (2 at 3.00, 2 at 3.09 and 2 at 3.11 Å)", "Ga": "8 Al (4 at 2.73 and 4 at 2.75 Å) and 6 Ru (4 at 2.78 and 2 at 3.09 Å)", "Al1": "6 Ru (2 at 2.50, 2 at 2.51 and 2 at 2.53 Å), 5 Al (1 at 2.67 and 4 at 3.03 Å) and 2 Ga at 2.75 Å", "Al2": "7 Ru at 2.52 to 2.70 Å, 1 Ga at 2.73 Å and 5 Al (2 at 2.82, 1 at 2.88 and 2 at 3.03 Å)"}, "lowest_mixture_of_other_formulas": [{"formula": "Ru2Al3", "space_group": "I4/mmm", "share_of_atoms": 0.625, "formation_energy_eV_per_atom": -0.766, "structure_is_from": "the Materials Project"}, {"formula": "RuAl", "space_group": "Pm-3m", "share_of_atoms": 0.25, "formation_energy_eV_per_atom": -0.712, "structure_is_from": "the Materials Project"}, {"formula": "RuGa2", "space_group": "Fddd", "share_of_atoms": 0.125, "formation_energy_eV_per_atom": -0.439, "structure_is_from": "the Materials Project"}], "energy_above_that_mixture_meV_per_atom": 8}, "notes_on_the_results": {"notes": ["The relaxed crystal is itself among the listed phases, one from Alexandria.", "No lower state came from starting with parallel spins."]}, "run_times": {"relaxation_and_ground_state": ["The learned potential PET-MAD, first guess at the structure, which DFT may not use (12 atoms): 21 s on 4 vCPUs (AMD EPYC).", "r²SCAN single point, 5 runs (12 atoms): from 14 s (192 k-points, spin-polarised, light settings) to 22 s (540 k-points) on 4 vCPUs (AMD EPYC), summing to 80 s.", "r²SCAN relaxation (12 atoms, 243 k-points, 5 steps): 11 s on 16 vCPUs (AMD EPYC).", "r²SCAN single point with band energies (12 atoms, 320 k-points, bands at 210 k-points): 18 s on 16 vCPUs (AMD EPYC).", "Together these used 14 vCPU-minutes."]}}